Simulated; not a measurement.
{"formula": "VMn2Zn", "space_group": "P4/mmm", "property": "Bader charges", "method": {"name": "r²SCAN, with Bader's analysis of the density", "program": "our DFT code", "known_error": "In our tests on over 100 crystals, our DFT code's and VASP's mean charges of an element differed by 0.01 e in the median, and by about 0.3 e at most, in perchlorates, where our DFT code's match a calculation with all the electrons."}, "notes": ["A Bader charge is not an oxidation state: in a salt it's usually smaller, and in an alloy it also counts how the atoms share the space.", "Our own script averages the atoms' charges, and gives any maximum of the density on a bond between two like atoms of a non-metal or metalloid to those atoms.", "Electrons between the atoms, as in an electride, count as an atom's unless the density has a maximum there.", "The remaining notes are on the crystal's structure and ground state.", "r²SCAN can give a metal moments that are too large, or that the real one lacks, and can choose the wrong order.", "r²SCAN's large moments on Mn made several metals' volumes over 5% too large in our tests."], "structure": {"cell": {"a": 4.22, "c": 3.085}, "sites": [["V", "1a", 0, 0, 0], ["Mn", "2e", 0, 0.5, 0.5], ["Zn", "1c", 0.5, 0.5, 0]], "relaxed_in": "r²SCAN", "starting_structure": "a calculated one from the Alexandria database"}, "values": {"mean_charges_e": {"V": 0.52, "Mn": -0.03, "Zn": -0.46}, "mean_basin_volumes_Å3": {"V": 12.4, "Mn": 13.9, "Zn": 14.7}}, "ground_state": {"method": "r²SCAN", "program": "our DFT code", "energy_above_hull_meV_per_atom": 90, "magnetic_order": "ferrimagnetic"}, "notes_on_the_results": {"notes": ["The remaining notes are on the crystal's structure and ground state.", "The crystal lies 90 meV per atom above another structure of this formula, one from our own calculations in space group P4/mmm too but with its atoms arranged differently."]}, "run_times": {"this_property": ["Our DFT code, r²SCAN single point with Bader charges (4 atoms, 3,630 k-points, spin-polarised): 37 s on 4 vCPUs (AMD EPYC)."]}}